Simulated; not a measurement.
{"formula": "BeO", "space_group": "P6_3mc", "property": "a dopant's or impurity's charge states, levels and formation energy", "of": {"defect": "Y on Be's site"}, "series": ["Guests on Be's site in BeO (P6_3mc)", "Y on Be's site in different crystals"], "results": {"r²SCAN": {"method": {"name": "r²SCAN supercell at one k-point, searched from several starting structures in PBEsol, corrected for its size, and set against HSE06's band edges, with the energies of the states that are stable or nearly so from a larger supercell of 224 atoms", "program": "VASP 6.6.1 for the supercells and the alignment of the band edges, and our DFT code for the host's permittivities, gap in HSE06 and competing phases, with our own scripts for the search, the relaxations and the size correction", "known_error": "As it's run here, 16 levels of single donors were 0.12 eV from measured ones on average, or 39% of their mean depth. It gave no value for 4 more, which may be the harder ones. The tests of the method as it's run here weren't blind: the calculation, and our rules for which values count, were refined after results on those cases had been seen, though nothing was fitted to them. With earlier builds and no larger supercell, a blind test missed our pass mark on 20 donors, whose depths were 0.15 eV from measured ones on average (75% of the mean depth). Formation energies were checked only for 8 interstitial 3d metals in Si, and were 0.43 eV (16%) from measured ones on average, and mostly too low.", "formation_energies": "They are VASP's, all lowered by 0.07 eV, which is our DFT code's difference from it on single points at a charge of +1, each with its own elements. That is because VASP's PAW files here are lighter."}, "values": {"host_band_gap_in_HSE06_eV": 9.56, "stable_charges": [1, 0, -1, -2, -3], "transition_levels": [{"charges": "+1/0", "above_valence_band_eV": 7.79, "below_conduction_band_eV": 1.78}, {"charges": "0/-1", "above_valence_band_eV": 8.42, "below_conduction_band_eV": 1.15}, {"charges": "-1/-2", "above_valence_band_eV": 8.66, "below_conduction_band_eV": 0.9}, {"charges": "-2/-3", "above_valence_band_eV": 9.0, "below_conduction_band_eV": 0.56}], "formation_energy_with_fermi_level_at_valence_band_top_eV": {"+1": -0.22, "0": 7.57, "-1": 15.98, "-2": 24.64, "-3": 33.65, "-4": 43.79, "-5": 53.32}, "formation_energy_with_fermi_level_in_mid_gap_eV": 4.56, "growth_for_these_energies": {"favours_the_defect": "most", "chemical_potentials_from_elements_at_0_K_eV": {"Y": -0.97, "Be": -0.14}, "in_equilibrium_with": ["solid YBe₁₃ from the Materials Project", "solid Y₂O₃ from the Materials Project"]}, "unpaired_electrons": {"+1": 0, "0": 1, "-1": 0, "-2": 1, "-3": 0}, "capture_of_a_carrier": {"charge_before": 0, "captures": "hole", "zero_phonon_line_eV": 7.79, "relaxation_energy_eV": 1.08, "mean_phonon_energy_meV": 104, "huang_rhys_factor": 10.3, "classical_barrier_to_nonradiative_capture_eV": 10.43, "emission_peak_if_radiative_eV": 6.71, "emission_width_at_300_K_eV": 0.8}}, "bader_charges": {"method": "Bader's partition of r²SCAN's density in our DFT code, on VASP's structures and spins, in units of e. They are usually much smaller than formal charges.", "doubt": "For this defect, or for many in silicon, our DFT code warned of the partition, or left some electrons in basins without a nucleus. So all these charges may be far off.", "by_the_cell's_charge": {"+1": {"guest": 2.13, "atom_that_it_replaces": 1.76, "nearest_neighbours": [{"element": "O", "count": 4, "mean_charge": -1.64, "in_the_perfect_crystal": -1.76}]}, "0": {"guest": 1.61, "atom_that_it_replaces": 1.76, "nearest_neighbours": [{"element": "O", "count": 5, "mean_charge": -1.71, "in_the_perfect_crystal": -1.76}]}, "−1": {"guest": 1.74, "atom_that_it_replaces": 1.76, "nearest_neighbours": [{"element": "Be", "count": 2, "mean_charge": 1.72, "in_the_perfect_crystal": 1.76}, {"element": "O", "count": 5, "mean_charge": -1.7, "in_the_perfect_crystal": -1.76}]}, "−2": {"guest": 1.35, "atom_that_it_replaces": 1.76, "nearest_neighbours": [{"element": "Be", "count": 2, "mean_charge": 1.63, "in_the_perfect_crystal": 1.76}, {"element": "O", "count": 5, "mean_charge": -1.73, "in_the_perfect_crystal": -1.76}]}, "−3": {"guest": 1.44, "atom_that_it_replaces": 1.76, "nearest_neighbours": [{"element": "Be", "count": 3, "mean_charge": 1.66, "in_the_perfect_crystal": 1.76}, {"element": "O", "count": 4, "mean_charge": -1.72, "in_the_perfect_crystal": -1.76}]}}}, "second_code": {"method": "Our DFT code repeated the stable states in r²SCAN as single points on VASP's structures and spins, with its own PAW files and its own energies of the elements. It then searched each for a lower electronic state, with the spin free and the atoms held. The structures, the band edges, any change in a larger supercell and any hydrogen-like estimate are taken from the first calculation, so those aren't checked.", "levels_above_valence_band": {"(+1/0)": {"VASP_eV": 7.79, "dft_eV": 7.76, "difference_as_percent_of_the_gap": -0.3}, "(0/−1)": {"VASP_eV": 8.42, "dft_eV": 8.41, "difference_as_percent_of_the_gap": -0.1}, "(−1/−2)": {"VASP_eV": 8.66, "dft_eV": 8.64, "difference_as_percent_of_the_gap": -0.2}, "(−2/−3)": {"VASP_eV": 9.0, "dft_eV": 8.98, "difference_as_percent_of_the_gap": -0.3}}, "formation_energy_from_the_elements_in_mid_gap": {"VASP_eV": 3.8, "dft_eV": 3.73, "difference_as_percent": -1.8}, "search_by_charge": {"+1": "It found no state more than 0.05 eV lower.", "0": "It found no state more than 0.05 eV lower.", "−1": "It found no state more than 0.05 eV lower.", "−2": "It found no state more than 0.05 eV lower.", "−3": "It found no state more than 0.05 eV lower."}}, "g0w0": {"method": "Our DFT code ran G₀W₀ from r²SCAN, without spin–orbit coupling, on the host's own cell, with a k-mesh of 5×5×3, and on the defect's closed shells, with the supercell's 104 sites and one k-point. A closed shell's quasiparticle gives the level with the atoms held, and our own code corrects that for the cell's size, taking its charge as a point. VASP's energy of the relaxation that follows is added where an electron leaves, and subtracted where one arrives. A level that takes several electrons at once is the mean of its steps. These levels weren't converged in the cell's size or checked against measurements, and a d or f level can depend strongly on the functional from which G₀W₀ starts.", "host's_gap_eV": 11.27, "levels": {"(+1/0)": {"r²SCAN's_level_as_percent_of_HSE06's_gap": 81, "G₀W₀'s_level_above_its_valence_band_eV": 8.65, "as_percent_of_its_gap": 77, "steps": [{"from_charge": 1, "to_charge": 0, "G₀W₀'s_level_with_the_atoms_held_eV": 9.7, "r²SCAN's_relaxation_energy_eV": 1.04, "change_in_a_larger_supercell_eV": -0.01}]}, "(0/−1)": {"r²SCAN's_level_as_percent_of_HSE06's_gap": 88, "G₀W₀'s_level_above_its_valence_band_eV": 9.18, "as_percent_of_its_gap": 81, "steps": [{"from_charge": -1, "to_charge": 0, "G₀W₀'s_level_with_the_atoms_held_eV": 6.99, "r²SCAN's_relaxation_energy_eV": 2.27, "change_in_a_larger_supercell_eV": -0.08}]}, "(−1/−2)": {"r²SCAN's_level_as_percent_of_HSE06's_gap": 91, "G₀W₀'s_level_above_its_valence_band_eV": 9.58, "as_percent_of_its_gap": 85, "steps": [{"from_charge": -1, "to_charge": -2, "G₀W₀'s_level_with_the_atoms_held_eV": 10.77, "r²SCAN's_relaxation_energy_eV": 1.11, "further_fall_to_the_orientation_as_found_eV": 0.09, "note": "That relaxation is to the final state as relaxed again from its copy nearest the initial structure. The further fall is probably an artefact of this supercell and its k-point. It enters the level as a relaxation does, since the larger supercell's change counts from the orientation as found.", "change_in_a_larger_supercell_eV": 0.01}]}, "(−2/−3)": {"r²SCAN's_level_as_percent_of_HSE06's_gap": 94, "G₀W₀'s_level_above_its_valence_band_eV": 9.91, "as_percent_of_its_gap": 88, "steps": [{"from_charge": -3, "to_charge": -2, "G₀W₀'s_level_with_the_atoms_held_eV": 8.57, "r²SCAN's_relaxation_energy_eV": 1.48, "change_in_a_larger_supercell_eV": -0.14}]}}}}, "HSE06": {"method": {"name": "HSE06 supercell at one k-point, with the atoms relaxed from where r²SCAN left them after a search in PBEsol, and also from where the other hybrid did, and corrected for its size, with r²SCAN's changes of energy in a larger supercell of 224 atoms", "program": "Our DFT code, after the semilocal runs in VASP 6.6.1, with our own scripts for the search, the relaxations and the size correction", "known_error": "As it's run here, 19 levels of single donors were 0.10 eV from measured ones on average, or 32% of their mean depth. It gave no value for 1 more, which may be the harder ones. The tests of the method as it's run here weren't blind: the calculation, and our rules for which values count, were refined after results on those cases had been seen, though nothing was fitted to them. With an earlier build of VASP, no larger supercell and the atoms held, a blind test missed our pass mark on 20 donors, whose depths were 0.13 eV from measured ones on average (59% of the mean depth)."}, "values": {"host_band_gap_eV": 9.56, "stable_charges": [1, 0, -1, -2, -3], "transition_levels": [{"charges": "+1/0", "above_valence_band_eV": 7.66, "below_conduction_band_eV": 1.91}, {"charges": "0/-1", "above_valence_band_eV": 8.23, "below_conduction_band_eV": 1.34}, {"charges": "-1/-2", "above_valence_band_eV": 8.54, "below_conduction_band_eV": 1.02}, {"charges": "-2/-3", "above_valence_band_eV": 8.78, "below_conduction_band_eV": 0.79}], "capture_of_a_carrier": {"charge_before": 0, "captures": "hole", "zero_phonon_line_eV": 7.66, "relaxation_energy_eV": 1.05, "mean_phonon_energy_meV": 105, "huang_rhys_factor": 10.0, "classical_barrier_to_nonradiative_capture_eV": 10.39, "emission_peak_if_radiative_eV": 6.61, "emission_width_at_300_K_eV": 0.8}}}, "DD-RSH-CAM": {"method": {"name": "DD-RSH-CAM supercell at one k-point, with the atoms relaxed from where r²SCAN left them after a search in PBEsol, and also from where the other hybrid did, and corrected for its size, with r²SCAN's changes of energy in a larger supercell of 224 atoms", "program": "Our DFT code, after the semilocal runs in VASP 6.6.1, with our own scripts for the search, the relaxations and the size correction", "known_error": "As it's run here, 20 levels of single donors were 0.15 eV from measured ones on average, or 50% of their mean depth, and mostly too deep. The tests of the method as it's run here weren't blind: the calculation, and our rules for which values count, were refined after results on those cases had been seen, though nothing was fitted to them. With an earlier build of VASP, no larger supercell and the atoms held, a blind test missed our pass mark on 17 donors, whose depths were 0.19 eV from measured ones on average (79% of the mean depth)."}, "values": {"host_band_gap_eV": 11.66, "stable_charges": [1, 0, -1, -2, -3, -5], "transition_levels": [{"charges": "+1/0", "above_valence_band_eV": 9.15, "below_conduction_band_eV": 2.51}, {"charges": "0/-1", "above_valence_band_eV": 9.69, "below_conduction_band_eV": 1.98}, {"charges": "-1/-2", "above_valence_band_eV": 10.01, "below_conduction_band_eV": 1.65}, {"charges": "-2/-3", "above_valence_band_eV": 10.27, "below_conduction_band_eV": 1.39}, {"charges": "-3/-5", "above_valence_band_eV": 10.91, "below_conduction_band_eV": 0.75}], "capture_of_a_carrier": {"charge_before": 0, "captures": "hole", "zero_phonon_line_eV": 9.15, "relaxation_energy_eV": 1.12, "mean_phonon_energy_meV": 107, "huang_rhys_factor": 10.5, "classical_barrier_to_nonradiative_capture_eV": 14.36, "emission_peak_if_radiative_eV": 8.03, "emission_width_at_300_K_eV": 0.83}}}}, "agreement": "The functionals r²SCAN, HSE06 and DD-RSH-CAM agree that this defect can turn positive (a donor level) or negative (an acceptor level), but not on its charges: in r²SCAN and HSE06 it is stable at a charge of +1, 0, −1, −2 and −3; in DD-RSH-CAM at +1, 0, −1, −2, −3 and −5. A level counts here however deep it is, and needn't dope the crystal. Of the levels that can be compared, (−2/−3) differs most: r²SCAN, HSE06 and DD-RSH-CAM put it 94%, 92% and 88% of the way up their gaps, and differ by 6% of the gap. These results aren't independent: the hybrids start from r²SCAN's structures and spins, or from each other's, and try no other charge, and r²SCAN takes HSE06's band edges.", "formation_energy_from_the_elements_in_mid_gap": {"about": "The guest comes from its element at 0 K, and any atom that it replaces returns to its own, so no compound limits their chemical potentials. The Fermi level is in the middle of HSE06's gap, and each method has its own lowest charge there. The elements have r²SCAN's structures and magnetic orders in each method, but for weak moments and moves worth under 0.05 eV, and any change that r²SCAN found in a larger supercell is added in each. Unless it's noted otherwise, the r²SCAN and rev-vdW-DF2 values are VASP's, shifted by our DFT code's difference from it on single points in r²SCAN. The HSE06 value comes from the same code and supercells as its levels, with no dispersion forces. The rev-vdW-DF2 value comes from single points in VASP on r²SCAN's structures and spins, at each charge within 0.5 eV of the lowest in r²SCAN. HSE06's and rev-vdW-DF2's formation energies haven't been checked against measurements. HSE06's value rests on elemental Y, and a hybrid is poorly suited to a metal with partly filled d bands.", "r²SCAN": {"program": "VASP, shifted towards our DFT code", "charge": 1, "energy_eV": 3.73}, "HSE06": {"program": "our DFT code", "charge": 1, "energy_eV": 3.66, "by_charge_with_fermi_level_at_valence_band_top_eV": {"+1": -1.12, "0": 6.54, "−1": 14.76, "−2": 23.31, "−3": 32.08}}, "rev-vdW-DF2": {"program": "VASP, shifted towards our DFT code", "charge": 1, "energy_eV": 3.95}, "agreement": {"on_the_sign": "they agree", "spread_eV": 0.29, "spread_as_percent_of_the_mean_size": 8}}, "explaining_quantities": {"about": "These are for the first supercell, and the charges that came out stable, except those whose energy is only an estimate. Each functional relaxes from the last one's structure, and stops once it's predicted to gain under 8 meV more (16 in r²SCAN, after its first step), so distances may be a few hundredths of an Å off its own minimum, or still the last one's. One k-point can split bonds that should be equal, by as much as 6% for a soft centre in a narrow gap, and so a splitting of that size doesn't show a real distortion. A guest's move off its site may be false too. Orbitals are Kohn–Sham ones at the supercell's one k-point, which misses the band edges, and count from that functional's own valence-band top with no correction for the cell's charge, so they aren't transition levels. The nearest atoms needn't all be bonded.", "host_band_edges_on_r²SCAN's_structure_with_the_mean_potentials_aligned": {"r²SCAN": {"valence_band_top_eV": 0.0, "conduction_band_bottom_eV": 8.57}, "HSE06": {"valence_band_top_eV": -0.89, "conduction_band_bottom_eV": 8.67}}, "host_static_permittivity_in_r²SCAN_principal_values": [6.7, 6.7, 7.5], "r²SCAN": {"moments_and_shares": "within VASP's atomic spheres", "nearest_atoms_of_the_replaced_atom_Å": {"O": [1.64, 1.64, 1.64, 1.65]}, "by_charge": {"+1": {"nearest_atoms_Å": {"O": [2.03, 2.04, 2.05, 2.06]}, "guest_off_its_site_Å": 0.05, "largest_move_of_a_host_atom_Å": 0.42, "the_cell's_moment_μB": 0, "highest_filled_orbital": {"eV": -0.23, "percent_on_the_guest": 1}, "lowest_empty_orbital": {"eV": 7.31, "percent_on_the_guest": 81}}, "0": {"nearest_atoms_Å": {"O": [2.06, 2.09, 2.1, 2.16, 2.49]}, "guest_off_its_site_Å": 0.16, "largest_move_of_a_host_atom_Å": 0.49, "the_cell's_moment_μB": 1, "moment_on_the_guest_μB": 0.62, "highest_filled_orbital": {"eV": 6.99, "percent_on_the_guest": 77}, "lowest_empty_orbital": {"eV": 7.76, "percent_on_the_guest": 79}}, "-1": {"nearest_atoms_Å": {"O": [2.04, 2.06, 2.09, 2.19, 2.47], "Be": [2.45, 2.45]}, "guest_off_its_site_Å": 0.33, "largest_move_of_a_host_atom_Å": 0.63, "the_cell's_moment_μB": 0, "highest_filled_orbital": {"eV": 5.79, "percent_on_the_guest": 35}, "lowest_empty_orbital": {"eV": 7.49, "percent_on_the_guest": 75}}, "-2": {"nearest_atoms_Å": {"O": [2.09, 2.11, 2.12, 2.27, 2.53], "Be": [2.38, 2.45]}, "guest_off_its_site_Å": 0.41, "largest_move_of_a_host_atom_Å": 0.75, "the_cell's_moment_μB": 1, "moment_on_the_guest_μB": 0.52, "highest_filled_orbital": {"eV": 6.76, "percent_on_the_guest": 66}, "lowest_empty_orbital": {"eV": 8.25, "percent_on_the_guest": 66}}, "-3": {"nearest_atoms_Å": {"O": [2.11, 2.11, 2.11, 2.26], "Be": [2.35, 2.49, 2.51]}, "guest_off_its_site_Å": 0.4, "largest_move_of_a_host_atom_Å": 0.8, "the_cell's_moment_μB": 0, "highest_filled_orbital": {"eV": 6.16, "percent_on_the_guest": 40}, "lowest_empty_orbital": {"eV": 8.5, "percent_on_the_guest": 62}}}}, "HSE06": {"moments_and_shares": "Hirshfeld's and Voronoi's, in our DFT code", "nearest_atoms_of_the_replaced_atom_Å": {"O": [1.64, 1.64, 1.64, 1.65]}, "by_charge": {"+1": {"nearest_atoms_Å": {"O": [2.03, 2.03, 2.03, 2.04]}, "guest_off_its_site_Å": 0.04, "largest_move_of_a_host_atom_Å": 0.41, "the_cell's_moment_μB": 0, "highest_filled_orbital": {"eV": -0.26, "percent_on_the_guest": 0}, "lowest_empty_orbital": {"eV": 8.55, "percent_on_the_guest": 51}}, "0": {"nearest_atoms_Å": {"O": [2.06, 2.07, 2.1, 2.16, 2.47]}, "guest_off_its_site_Å": 0.17, "largest_move_of_a_host_atom_Å": 0.48, "the_cell's_moment_μB": 1, "moment_on_the_guest_μB": 0.53, "highest_filled_orbital": {"eV": 7.41, "percent_on_the_guest": 49}, "lowest_empty_orbital": {"eV": 8.95, "percent_on_the_guest": 45}}, "-1": {"nearest_atoms_Å": {"O": [2.04, 2.06, 2.08, 2.18, 2.47], "Be": [2.45, 2.46]}, "guest_off_its_site_Å": 0.33, "largest_move_of_a_host_atom_Å": 0.64, "the_cell's_moment_μB": 0, "highest_filled_orbital": {"eV": 6.1, "percent_on_the_guest": 18}, "lowest_empty_orbital": {"eV": 8.63, "percent_on_the_guest": 43}}, "-2": {"nearest_atoms_Å": {"O": [2.09, 2.11, 2.11, 2.29, 2.51], "Be": [2.38, 2.44]}, "guest_off_its_site_Å": 0.43, "largest_move_of_a_host_atom_Å": 0.76, "the_cell's_moment_μB": 1, "moment_on_the_guest_μB": 0.46, "highest_filled_orbital": {"eV": 7.26, "percent_on_the_guest": 39}, "lowest_empty_orbital": {"eV": 9.34, "percent_on_the_guest": 34}}, "-3": {"nearest_atoms_Å": {"O": [2.1, 2.1, 2.11, 2.27], "Be": [2.33, 2.49, 2.5]}, "guest_off_its_site_Å": 0.42, "largest_move_of_a_host_atom_Å": 0.8, "the_cell's_moment_μB": 0, "highest_filled_orbital": {"eV": 6.51, "percent_on_the_guest": 22}, "lowest_empty_orbital": {"eV": 9.56, "percent_on_the_guest": 32}}}}, "DD-RSH-CAM": {"moments_and_shares": "Hirshfeld's and Voronoi's, in our DFT code", "nearest_atoms_of_the_replaced_atom_Å": {"O": [1.64, 1.64, 1.64, 1.65]}, "by_charge": {"+1": {"nearest_atoms_Å": {"O": [2.03, 2.03, 2.03, 2.05, 2.53]}, "guest_off_its_site_Å": 0.05, "largest_move_of_a_host_atom_Å": 0.41, "the_cell's_moment_μB": 0, "highest_filled_orbital": {"eV": -0.29, "percent_on_the_guest": 0}, "lowest_empty_orbital": {"eV": 10.81, "percent_on_the_guest": 50}}, "0": {"nearest_atoms_Å": {"O": [2.06, 2.07, 2.1, 2.17, 2.47]}, "guest_off_its_site_Å": 0.16, "largest_move_of_a_host_atom_Å": 0.48, "the_cell's_moment_μB": 1, "moment_on_the_guest_μB": 0.55, "highest_filled_orbital": {"eV": 8.07, "percent_on_the_guest": 51}, "lowest_empty_orbital": {"eV": 11.28, "percent_on_the_guest": 44}}, "-1": {"nearest_atoms_Å": {"O": [2.03, 2.07, 2.09, 2.23, 2.44], "Be": [2.44, 2.52]}, "guest_off_its_site_Å": 0.42, "largest_move_of_a_host_atom_Å": 0.7, "the_cell's_moment_μB": 0, "highest_filled_orbital": {"eV": 6.75, "percent_on_the_guest": 19}, "lowest_empty_orbital": {"eV": 10.78, "percent_on_the_guest": 41}}, "-2": {"nearest_atoms_Å": {"O": [2.1, 2.1, 2.1, 2.3, 2.53], "Be": [2.38, 2.45]}, "guest_off_its_site_Å": 0.43, "largest_move_of_a_host_atom_Å": 0.77, "the_cell's_moment_μB": 1, "moment_on_the_guest_μB": 0.47, "highest_filled_orbital": {"eV": 7.92, "percent_on_the_guest": 40}, "lowest_empty_orbital": {"eV": 11.58, "percent_on_the_guest": 33}}, "-3": {"nearest_atoms_Å": {"O": [2.09, 2.1, 2.11, 2.28], "Be": [2.34, 2.5, 2.51]}, "guest_off_its_site_Å": 0.42, "largest_move_of_a_host_atom_Å": 0.8, "the_cell's_moment_μB": 0, "highest_filled_orbital": {"eV": 7.25, "percent_on_the_guest": 22}, "lowest_empty_orbital": {"eV": 11.8, "percent_on_the_guest": 31}}, "-5": {"nearest_atoms_Å": {"O": [2.09, 2.09, 2.12, 2.26], "Be": [2.38, 2.41, 2.43]}, "guest_off_its_site_Å": 0.32, "largest_move_of_a_host_atom_Å": 1.12, "the_cell's_moment_μB": 0, "highest_filled_orbital": {"eV": 6.61, "percent_on_the_guest": 14}, "lowest_empty_orbital": {"eV": 11.99, "percent_on_the_guest": 8}}}}}, "structure": {"host": {"relaxed_in": "r²SCAN", "relaxed_by": "our DFT code", "cell": {"a": 2.691, "c": 4.371}, "sites": [["Be", "2b", "1/3", "2/3", 0], ["O", "2b", "1/3", "2/3", 0.3777]], "starting_structure": "a measured one from the Crystallography Open Database"}, "defect_in_r²SCAN": {"supercell_vectors_Å": [[6.727, 6.991, 0.0], [-2.691, 9.321, 0.0], [4.036, 2.33, 8.741]], "the_16_nearest_atoms_from_the_guest_by_charge_Å": {"+1": [["O", -0.01, 1.93, -0.61], ["O", 1.68, -0.98, -0.62], ["O", -1.69, -0.98, -0.61], ["O", -0.01, -0.01, 2.06], ["O", -0.01, -0.01, -2.55], ["Be", -0.01, 1.67, -2.22], ["Be", -1.46, -0.84, -2.21], ["Be", 1.45, -0.85, -2.23], ["Be", 1.38, 2.44, 0.04], ["Be", 2.82, -0.05, 0.04], ["Be", 1.42, -2.44, 0.03], ["Be", -1.39, 2.46, 0.04], ["Be", -2.83, -0.02, 0.03], ["Be", -1.46, -2.44, 0.04], ["Be", -0.01, 1.6, 2.36], ["Be", 1.38, -0.82, 2.36]], "0": [["O", -1.75, -0.96, -0.5], ["O", 1.79, -0.95, -0.5], ["O", 0.02, 2.03, -0.53], ["O", 0.02, -0.02, 2.16], ["O", 0.01, 0.05, -2.49], ["Be", -1.43, -0.82, -2.08], ["Be", 1.46, -0.83, -2.08], ["Be", 0.01, 1.73, -2.1], ["Be", 1.45, -2.38, 0.15], ["Be", -1.44, -2.39, 0.15], ["Be", -2.82, 0.01, 0.15], ["Be", -1.33, 2.48, 0.15], ["Be", 1.38, 2.46, 0.15], ["Be", 0.01, 1.57, 2.39], ["Be", 2.86, -0.01, 0.16], ["Be", -1.36, -0.77, 2.44]], "-1": [["O", 1.68, -1.12, -0.27], ["O", -0.11, 2.04, -0.23], ["O", -1.78, -1.04, -0.36], ["O", -0.03, -0.03, 2.19], ["Be", 0.1, 1.62, -1.83], ["Be", 1.36, -0.74, -1.91], ["O", -0.25, -0.25, -2.44], ["Be", -1.59, -0.96, -1.98], ["Be", 1.32, 2.41, 0.36], ["Be", 2.76, -0.13, 0.35], ["Be", -2.86, -0.08, 0.3], ["Be", 1.36, -2.52, 0.33], ["Be", -1.48, 2.45, 0.35], ["Be", -1.51, -2.46, 0.3], ["Be", 2.12, 1.2, -1.66], ["O", 2.6, 1.45, -0.11]], "-2": [["O", 1.74, -1.13, -0.29], ["O", -1.76, -1.16, -0.21], ["O", 0.02, 2.12, -0.06], ["O", -0.01, -0.06, 2.27], ["Be", -0.07, 1.72, -1.64], ["Be", -1.39, -0.85, -1.84], ["O", 0.1, -0.58, -2.46], ["Be", 1.49, -1.02, -1.91], ["Be", -2.77, -0.13, 0.41], ["Be", 2.79, -0.16, 0.38], ["Be", -2.03, 1.15, -1.59], ["Be", 1.42, 2.41, 0.46], ["Be", -1.39, 2.43, 0.47], ["Be", 1.42, -2.51, 0.38], ["Be", -1.44, -2.52, 0.41], ["O", -2.61, 1.46, -0.06]], "-3": [["O", -1.74, -1.16, -0.22], ["O", 1.74, -1.17, -0.24], ["O", 0.01, 2.11, -0.03], ["O", 0.0, -0.05, 2.26], ["Be", 0.02, 1.67, -1.65], ["Be", 1.41, -0.86, -1.86], ["Be", -1.41, -0.9, -1.87], ["O", 0.0, -0.7, -2.56], ["Be", -1.99, 1.14, -1.6], ["Be", -2.77, -0.13, 0.4], ["Be", 2.79, -0.18, 0.39], ["Be", 2.03, 1.12, -1.61], ["Be", 1.42, 2.4, 0.47], ["Be", -1.4, 2.43, 0.47], ["Be", 1.42, -2.53, 0.39], ["Be", -1.45, -2.53, 0.39]]}}}, "notes": {"on all the methods": ["Charges from +1 to −5 were calculated, in a supercell of 104 atoms whose images lie 9.7 Å apart. There, at one mean-value k-point, away from Γ, VASP relaxed 76 defect structures with PBEsol, and then, with r²SCAN, the best at each charge that the defect held. A relaxation stops, often at its first step in the second functional, once it is predicted to gain under 4 meV more in the first or 8 meV in the second (16 after its first step), and that gain is counted. One that runs out of steps may have up to 50 meV left. The size correction (after Kumagai and Oba) uses a static permittivity of 6.7 to 7.5 by axis. Of the structures in PBEsol, 44 began from random distortions, at charges of +1, 0, −1, −2 and −3. Where PBEsol left other forms near the best there, the lowest few were relaxed in r²SCAN too. Last, four in PBEsol began from the best structure of a nearby charge. That stage found no clearly lower state that is counted.", "Only the nearest neighbours are listed, so longer bonds may be left out.", "Every value leaves out spin–orbit coupling, which in r²SCAN hardly changes the host's gap.", "The host was relaxed with its symmetry kept. On a coarser k-mesh that both codes took, VASP's gap with the supercell's PAW files differs from our DFT code's in HSE06 by +0.000 eV (+0.0%), and in DD-RSH-CAM by −0.006 eV (−0.1%).", "DD-RSH-CAM's share of exact exchange comes from the electronic permittivity in r²SCAN, and wasn't made self-consistent. Fitted to the screening in the random-phase approximation on r²SCAN's bands, its inverse range is 1.55 Å⁻¹.", "The search can still miss a lower structure. In 91 settled defects of a random sample, twelve further random starting structures at each charge that they held lowered the least energy at some Fermi level by over 0.1 eV in 11, in r²SCAN's first supercell. The median of those falls was 0.4 eV (17% of the gap), and the largest 1.9 eV. Counting unstable charges too, 27 of 424 states fell by over 0.1 eV. This record's values include no such further random structures.", "To scale any error here, 0.1 eV is 1% of this crystal's gap in HSE06. The tests and other runs of ours that the methods' notes cite mostly used earlier builds of the programs."], "on r²SCAN": ["Aligned by the mean electrostatic potential, HSE06's valence-band top lies 0.89 eV below r²SCAN's, and its conduction-band bottom 0.10 eV above r²SCAN's, whose gap is 8.57 eV with the supercell's settings. Unless it is said below, a deep level stays put while those edges move, so its depth changes by that edge's shift.", "With r²SCAN, VASP also relaxed the states that are stable or nearly so in a larger supercell, of 224 atoms whose images lie 12.5 Å apart, and corrected them likewise. That changed their energies by −0.17 eV at +1, −0.18 eV at 0, −0.26 eV at −1, −0.25 eV at −2 and −0.39 eV at −3. The results include those changes, while the structures and the relaxation that follows a capture are the first cell's. Any other charge takes the change of the nearest one that was repeated. Counting from the valence-band top, the first cell alone gave (+1/0) at 7.79 eV; (0/−1) at 8.50 eV; (−1/−2) at 8.65 eV; (−2/−3) at 9.15 eV. A still larger cell might move (−2/−3) and the formation energy by up to as much again, either way.", "At a charge of +1, it has 4 O at 2.03 to 2.06 Å, where Be had 4 O at 1.64 Å. At a charge of 0, with one unpaired electron and 83% of the atoms' spin on one Y, it has 5 O at 2.06 to 2.49 Å, where Be had 4 O at 1.64 Å. At a charge of −1, it has 5 O at 2.04 to 2.47 Å and 2 Be at 2.45 Å, where Be had 4 O at 1.64 Å, and lies 0.3 Å off the site. At a charge of −2, with one unpaired electron and 68% of the atoms' spin on one Y, it has 5 O at 2.09 to 2.53 Å and 2 Be at 2.38 to 2.45 Å, where Be had 5 O at 1.64 to 2.72 Å, and lies 0.4 Å off the site, and one Be atom has moved 0.8 Å towards the defect's site. At a charge of −3, it has 4 O at 2.11 to 2.26 Å and 3 Be at 2.35 to 2.51 Å, where Be had 4 O at 1.64 Å and 2 Be at 2.68 Å, and lies 0.4 Å off the site, and 2 Be atoms have moved 0.8 Å towards the defect's site.", "At a charge of −5 it or the atoms near it can rearrange, but the best such structure that was found misses being stable by 0.54 eV where it comes nearest: it has 4 O at 2.10 to 2.26 Å and 3 Be at 2.38 to 2.41 Å, where Be had 4 O at 1.64 Å, and lies 0.3 Å off the site, and one O atom has moved 1.1 Å away from the defect's site.", "At a charge of 0 the defect can capture a hole from the valence-band top, which frees 7.79 eV. The atoms then move, by 1.4 amu^½ Å in mass-weighted distance, and give 1.08 eV to phonons, so the emission peaks at 6.71 eV. Of that relaxation, 0.43 eV is the correction for the cell's size, mostly for the ions' polarisation beyond it. The motion and its forces are only those within the cell. By the forces that set off that motion, the phonons' mean energy is 104 meV, and so the Huang–Rhys factor is 10. That makes the band 0.79 eV wide at half its height in the cold, and 0.80 eV at 300 K. The two states' parabolas cross 10.4 eV up, which is the classical barrier to capture without light. Any error in HSE06's gap passes into these energies. Stiff modes rule the phonons' mean energy, so the Huang–Rhys factor is a lower bound. The hole is taken from its band's edge, though by this method it first traps itself in this crystal, by 0.62 eV, which would lower the zero-phonon line by as much. In our tests of an earlier version of this method in GaN, emission peaks were 0.15 to 0.9 eV too low, or 4 to 26% of its gap.", "O₂ is taken as no richer than at 1000 K and 1 bar, and all else is at 0 K. With the Fermi level less than 0.22 eV above the valence-band top its energy is below zero, so it would form until it had pushed the Fermi level back.", "The size correction reaches 5.2 eV in the first supercell, so the energy at a charge of −3, −4 and −5 is less sure. Where Y has a partly filled d shell, its levels are less sure, since r²SCAN misplaces such a shell. HSE06 often makes so wide a gap too narrow, by a few tenths of an eV or, in the widest, by over 2 eV, so levels may lie further from one edge or both than is given, and one just inside the true gap may be missed. The edges' error also passes into the formation energies of charged states, and of those with a shallow or localised carrier.", "The chemical potentials rest on energies at 0 K in r²SCAN, by our DFT code, of the elements, the host and any competing phases, each relaxed within its symmetry and searched for lower magnetic states in small cells. Those phases were picked from lists of known and predicted crystals by earlier calculations and learned potentials' estimates, so one may have been missed. Unmeasured cells that seem to be only the host with a little of the guest weren't counted.", "Between the charges −2 and −3 this Y's Bader charge changes by only 0.09 e, so the carriers that make that difference probably lie mostly on the host's atoms.", "This Y has its usual valence at a charge of +1, so at −2 and −3 the last electrons may be trapped on the host's atoms beside it."], "on HSE06": ["Our DFT code then relaxed the perfect cell and eight of the defect's structures in HSE06, on the same lattice. The perfect cell's atoms hardly moved. The valence-band top and the gap of 9.56 eV are HSE06's by our DFT code for the crystal's own cell, whose atoms were relaxed likewise, but on a k-mesh and with its symmetry kept. That hardly changed the gap.", "At each structure's end our DFT code searched for a lower electronic state, with the net spin free. The atoms were held in that search, so it can miss a state that is lower only once they have moved. For the states that count it found none more than 0.03 eV lower.", "At a charge of −1 the defect was also relaxed from the structure and spin that it has in DD-RSH-CAM, which gave no clearly lower state that it holds tightly.", "With r²SCAN, VASP also relaxed the states that are stable or nearly so in a larger supercell, of 224 atoms whose images lie 12.5 Å apart, and corrected them likewise. That changed their energies by −0.17 eV at +1, −0.18 eV at 0, −0.26 eV at −1, −0.25 eV at −2 and −0.39 eV at −3. HSE06 wasn't run in that cell, and its energies at those charges are given the same changes. A still larger cell might move a level by up to as much again, either way. Any other charge takes the change of the nearest one that was repeated.", "As the Fermi level rises through the gap, the defect's charge goes from +1 to 0, then −1, then −2, then −3. (+1/0) lies 7.66 eV above the valence-band top and 1.91 eV below the conduction-band bottom. (0/−1) lies 8.23 eV above the valence-band top and 1.34 eV below the conduction-band bottom. (−1/−2) lies 8.54 eV above the valence-band top and 1.02 eV below the conduction-band bottom. (−2/−3) lies 8.78 eV above the valence-band top and 0.79 eV below the conduction-band bottom.", "Counting from the valence-band top, the study from r²SCAN's energies, in the same gap, has (+1/0) at 7.79 eV; (0/−1) at 8.42 eV; (−1/−2) at 8.66 eV; (−2/−3) at 9.00 eV.", "At a charge of +1, it has 4 O at 2.03 Å, where Be had 4 O at 1.64 Å. At a charge of 0, with one unpaired electron and 53% of the atoms' spin on one Y, it has 5 O at 2.06 to 2.47 Å, where Be had 4 O at 1.64 Å. At a charge of −1, it has 5 O at 2.04 to 2.47 Å and 2 Be at 2.46 Å, where Be had 4 O at 1.64 Å, and lies 0.3 Å off the site. At a charge of −2, with one unpaired electron and 46% of the atoms' spin on one Y, it has 5 O at 2.09 to 2.51 Å and 2 Be at 2.38 to 2.44 Å, where Be had 4 O at 1.64 Å, and lies 0.4 Å off the site, and one Be atom has moved 0.8 Å towards the defect's site. At a charge of −3, it has 4 O at 2.10 to 2.27 Å and 3 Be at 2.33 to 2.50 Å, where Be had 4 O at 1.64 Å and 2 Be at 2.68 Å, and lies 0.4 Å off the site, and 2 Be atoms have moved 0.8 Å towards the defect's site.", "At a charge of −5 it can rearrange, but the best such structure that was found misses being stable by 0.02 eV where it comes nearest: it has 4 O at 2.10 to 2.25 Å and 3 Be at 2.38 to 2.40 Å, where Be had 4 O at 1.64 Å, and lies 0.3 Å off the site, and one O atom has moved 1.1 Å away from the defect's site.", "The defect's own relaxation in HSE06 gained 0.01 eV at +1, 0.01 eV at 0, 0.01 eV at −1, 0.01 eV at −2, 0.02 eV at −3, 0.02 eV at −4 and 0.02 eV at −5.", "At a charge of 0 the defect can capture a hole from the valence-band top, which frees 7.66 eV. The atoms then move, by 1.4 amu^½ Å in mass-weighted distance, and give 1.05 eV to phonons, so the emission peaks at 6.61 eV. Of that relaxation, 0.43 eV is the correction for the cell's size, mostly for the ions' polarisation beyond it. The motion and its forces are only those within the cell. By the forces that set off that motion, the phonons' mean energy is 105 meV, and so the Huang–Rhys factor is 10.0. That makes the band 0.78 eV wide at half its height in the cold, and 0.80 eV at 300 K. The two states' parabolas cross 10.4 eV up, which is the classical barrier to capture without light. Any error in HSE06's gap passes into these energies. Stiff modes rule the phonons' mean energy, so the Huang–Rhys factor is a lower bound. This hybrid's light, as it's calculated here, wasn't checked against measurement.", "HSE06 often makes so wide a gap too narrow, by a few tenths of an eV or, in the widest, by over 2 eV, so levels may lie further from one edge or both than is given, and one just inside the true gap may be missed.", "This Y has its usual valence at a charge of +1, so at −2 and −3 the last electrons may be trapped on the host's atoms beside it."], "on DD-RSH-CAM": ["Our DFT code then relaxed the perfect cell and eight of the defect's structures in DD-RSH-CAM, on the same lattice. The perfect cell's atoms hardly moved. The valence-band top and the gap of 11.66 eV are DD-RSH-CAM's by our DFT code for the crystal's own cell, whose atoms were relaxed likewise, but on a k-mesh and with its symmetry kept. That narrowed the gap by 0.01 eV. DD-RSH-CAM's share of exact exchange falls from 100% at short range to 34% at long range, which is the inverse of the crystal's electronic permittivity, and is half way between at 0.3 Å.", "At each structure's end our DFT code searched for a lower electronic state, with the net spin free. The atoms were held in that search, so it can miss a state that is lower only once they have moved. For the states that count it found none more than 0.03 eV lower.", "At a charge of −1 the defect was also relaxed from the structure and spin that it has in HSE06, which gave no clearly lower state that it holds tightly.", "With r²SCAN, VASP also relaxed the states that are stable or nearly so in a larger supercell, of 224 atoms whose images lie 12.5 Å apart, and corrected them likewise. That changed their energies by −0.17 eV at +1, −0.18 eV at 0, −0.26 eV at −1, −0.25 eV at −2 and −0.39 eV at −3. DD-RSH-CAM wasn't run in that cell, and its energies at those charges are given the same changes. A still larger cell might move a level by up to as much again, either way. Any other charge takes the change of the nearest one that was repeated.", "As the Fermi level rises through the gap, the defect's charge goes from +1 to 0, then −1, then −2, then −3, then −5. (+1/0) lies 9.15 eV above the valence-band top and 2.51 eV below the conduction-band bottom. (0/−1) lies 9.69 eV above the valence-band top and 1.98 eV below the conduction-band bottom. (−1/−2) lies 10.01 eV above the valence-band top and 1.65 eV below the conduction-band bottom. (−2/−3) lies 10.27 eV above the valence-band top and 1.39 eV below the conduction-band bottom. (−3/−5) lies 10.91 eV above the valence-band top and 0.75 eV below the conduction-band bottom. It takes more than one electron at once (negative U), and there the charge −4 lies 0.50 eV higher.", "Counting from the valence-band top, the study from r²SCAN's energies, in HSE06's gap of 9.6 eV, has (+1/0) at 7.79 eV; (0/−1) at 8.42 eV; (−1/−2) at 8.66 eV; (−2/−3) at 9.00 eV. That puts (+1/0) 1.78 eV, (0/−1) 1.15 eV, (−1/−2) 0.90 eV and (−2/−3) 0.56 eV below HSE06's conduction-band bottom.", "At a charge of +1, it has 4 O at 2.04 Å, where Be had 4 O at 1.64 Å. At a charge of 0, with one unpaired electron and 55% of the atoms' spin on one Y, it has 5 O at 2.06 to 2.47 Å, where Be had 4 O at 1.64 Å. At a charge of −1, it has 5 O at 2.03 to 2.44 Å and 1 Be at 2.44 Å, where Be had 4 O at 1.64 Å, and lies 0.4 Å off the site. At a charge of −2, with one unpaired electron and 47% of the atoms' spin on one Y, it has 5 O at 2.10 to 2.53 Å and 2 Be at 2.38 to 2.45 Å, where Be had 5 O at 1.64 to 2.72 Å, and lies 0.4 Å off the site, and one Be atom has moved 0.8 Å towards the defect's site. At a charge of −3, it has 4 O at 2.09 to 2.28 Å and 3 Be at 2.34 to 2.51 Å, where Be had 4 O at 1.64 Å and 2 Be at 2.68 Å, and lies 0.4 Å off the site, and 2 Be atoms have moved 0.8 Å towards the defect's site.", "The defect's own relaxation in DD-RSH-CAM gained 0.02 eV at +1, 0.02 eV at 0, 0.10 eV at −1, 0.04 eV at −2, 0.05 eV at −3, 0.08 eV at −4 and 0.10 eV at −5.", "At a charge of 0 the defect can capture a hole from the valence-band top, which frees 9.15 eV. The atoms then move, by 1.3 amu^½ Å in mass-weighted distance, and give 1.12 eV to phonons, so the emission peaks at 8.03 eV. Of that relaxation, 0.44 eV is the correction for the cell's size, mostly for the ions' polarisation beyond it. The motion and its forces are only those within the cell. By the forces that set off that motion, the phonons' mean energy is 107 meV, and so the Huang–Rhys factor is 10. That makes the band 0.82 eV wide at half its height in the cold, and 0.83 eV at 300 K. The two states' parabolas cross 14.4 eV up, which is the classical barrier to capture without light. Any error in DD-RSH-CAM's gap passes into these energies. Stiff modes rule the phonons' mean energy, so the Huang–Rhys factor is a lower bound. This hybrid's light, as it's calculated here, wasn't checked against measurement.", "At a charge of −5 the correction for the cell's size is 5.2 eV. It takes the charge as a point, and hasn't been tested here at so high a charge, so what rests on that state is less sure than usual.", "In our tests on oxides of Zn, Cd or main-group metals, DD-RSH-CAM's gap was usually wider than the measured one, in nine of them by 0.7 eV on average. So this gap may be too wide, and levels may lie nearer one edge or both than is given.", "This Y has its usual valence at a charge of +1, so at −2, −3 and −5 the last electrons may be trapped on the host's atoms beside it."]}, "run_times": ["HSE06 single point, with a search for lower states, in our DFT code, 2 runs (104 atoms): 123 to 124 s each on 8 vCPUs (AMD EPYC, Intel Xeon).", "HSE06 relaxation, with a search for lower states, in our DFT code, 9 runs (104 atoms): 61 to 1,784 s each on 8 vCPUs (AMD EPYC, Intel Xeon).", "HSE06 band edges of the host in our DFT code, 2 runs (4 atoms): 5 to 6 s each on 16 vCPUs (AMD EPYC).", "HSE06 relaxation of the host's own cell in our DFT code (4 atoms): 7 s on 8 vCPUs (AMD EPYC).", "DD-RSH-CAM single point, with a search for lower states, in our DFT code, 2 runs (104 atoms): 139 to 230 s each on 8 vCPUs (AMD EPYC, Intel Xeon).", "DD-RSH-CAM relaxation, with a search for lower states, in our DFT code, 9 runs (104 atoms): 119 to 3,432 s each on 8 vCPUs (AMD EPYC, Intel Xeon).", "DD-RSH-CAM band edges of the host in our DFT code (4 atoms): 6 s on 16 vCPUs (AMD EPYC).", "DD-RSH-CAM relaxation of the host's own cell in our DFT code (4 atoms): 14 s on 8 vCPUs (AMD EPYC).", "DD-RSH-CAM band edges of the host in our DFT code (4 atoms): 28 s on 8 vCPUs (Intel Xeon).", "HSE06 single point of a reference in our DFT code, 2 runs (2 atoms): 10 to 32 s each on 8 vCPUs (AMD EPYC).", "r²SCAN single point, with a search for lower states, in our DFT code, 6 runs (104 atoms): 58 to 106 s each on 8 vCPUs (AMD EPYC, Intel Xeon).", "r²SCAN single point of a reference in our DFT code, 2 runs (2 atoms): 3 to 11 s each on 8 vCPUs (AMD EPYC, Intel Xeon).", "G₀W₀ of the host in our DFT code (4 atoms): 12 s on 16 vCPUs (Intel Xeon).", "G₀W₀ of a doped supercell in our DFT code, 3 runs (104 atoms): 37 to 99 s each on 16 vCPUs (AMD EPYC)."]}